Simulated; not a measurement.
{"formula": "NaScCl4", "space_group": "Pbcn", "property": "electric field gradients and quadrupole couplings", "method": {"name": "r²SCAN+rVV10", "program": "dft", "known_error": "In our tests on 74 crystals, 83 quadrupole couplings of various elements lay typically 10% from the measured ones, and within 25% four times in five, though small ones can be far off."}, "notes": ["The gradients are for atoms at rest. Vzz is the tensor's principal value of largest size. A coupling is the size of eQVzz/h, for the isotope's tabulated quadrupole moment Q (Stone, IAEA, INDC(NDS)-0833, 2021). A site's number counts its element's sites in the structure's order.", "The remaining notes are on the crystal's structure and ground state.", "The gap of a halide in r²SCAN+rVV10 is typically 25 to 35% too narrow, by our tests."], "caution": "Some of these results are doubtful; see the notes after them.", "structure": {"cell": {"a": 6.092, "b": 15.35, "c": 6.347}, "sites": [["Na", "4c", 0, 0.1797, 0.25], ["Sc", "4c", 0, 0.4289, 0.25], ["Cl", "8d", 0.2298, 0.4498, 0.574], ["Cl", "8d", 0.239, 0.3205, 0.1038]], "relaxed_in": "r²SCAN+rVV10", "starting_structure": "a measured one from the Crystallography Open Database"}, "values": {"sites": {"Na": {"Vzz_1e21_V_per_m2": -0.21, "asymmetry": 0.94, "isotope": "23Na", "quadrupole_coupling_size_MHz": 0.534, "highest_NQR_line_MHz": 0.304}, "Sc": {"Vzz_1e21_V_per_m2": 0.94, "asymmetry": 0.25, "isotope": "45Sc", "quadrupole_coupling_size_MHz": 5.01, "highest_NQR_line_MHz": 1.07}, "Cl1": {"Vzz_1e21_V_per_m2": -6.32, "asymmetry": 0.17, "Vzz_axis": "at 86° to its shortest bond (to Sc)", "isotope": "35Cl", "quadrupole_coupling_size_MHz": 12.5, "highest_NQR_line_MHz": 6.28}, "Cl2": {"Vzz_1e21_V_per_m2": 4.9, "asymmetry": 0.44, "Vzz_axis": "towards a neighbouring Sc", "isotope": "35Cl", "quadrupole_coupling_size_MHz": 9.69, "highest_NQR_line_MHz": 5.0}}}, "ground_state": {"method": "r²SCAN+rVV10", "program": "dft", "energy_above_hull_meV_per_atom": 1, "magnetic_order": "none"}, "notes_on_the_results": {"notes": ["By Löwdin's projections, Cl1's p orbital along the axis of Vzz holds 1.90 electrons, and the two across it 1.81 each on average; Cl2's p orbital along the axis of Vzz holds 1.79 electrons, and the two across it 1.89 each on average. These counts move charge from anions to cations, so they compare only between sites with like neighbours, and to about 0.03 electron. In our tests an imbalance of under 0.2 electron followed the gradient poorly.", "Where the asymmetry is near 1, Vzz's sign and axis say little.", "The remaining notes are on the crystal's structure and ground state.", "Learned potentials relaxed some other structures of this formula and put them higher, and DFT didn't calculate them, so one may still be lower."]}, "run_times": {"this_property": ["r²SCAN+rVV10 single point with electric field gradients (24 atoms, 72 k-points): 14 s on 16 vCPUs (AMD EPYC).", "r²SCAN+rVV10 single point (24 atoms, 72 k-points): 17 s on 16 vCPUs (AMD EPYC).", "Together these used 8.3 vCPU-minutes."]}}